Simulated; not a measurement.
{"formula": "AgV2AsO8", "space_group": "P-3m1", "property": "elastic stiffness", "method": {"name": "r²SCAN, from the stresses under small strains with the atoms relaxed, at 0 K", "program": "dft", "known_error": "In our tests of r²SCAN on semiconductors and insulators without moments, the bulk modulus was typically 6% from the measured one (167 crystals), and the shear modulus 4%, mostly too high (57)."}, "notes": ["The remaining notes are on the crystal's structure and ground state.", "r²SCAN puts Cu's and Ag's filled d levels too high, so such a compound's gap is typically 0.8 to 1.5 eV too narrow, and can close."], "caution": "Some of these results are doubtful; see the notes after them.", "structure": {"cell": {"a": 5.394, "c": 6.414}, "sites": [["Ag", "1a", 0, 0, 0], ["V", "2d", "1/3", "2/3", 0.2483], ["As", "1b", 0, 0, 0.5], ["O", "2d", "1/3", "2/3", -0.001], ["O", "6i", 0.1549, 0.8451, 0.3313]], "relaxed_in": "r²SCAN", "starting_structure": "a calculated one from the Alexandria database"}, "values": {"bulk_modulus_GPa": null, "shear_modulus_GPa": null, "young_modulus_GPa": null, "poisson_ratio": null, "elastically_stable": null, "elastic_constants_GPa": null, "density_g_per_cm3": 4.24}, "ground_state": {"method": "r²SCAN", "program": "dft", "energy_above_hull_meV_per_atom": 82, "magnetic_order": "none"}, "notes_on_the_results": {"notes": ["A strain of about 1% moves atoms by up to 0.63 Å, and that cell ends about 18 meV per atom below the relaxed crystal. So the crystal is unstable, or only a small barrier keeps it from a lower structure, and there are no reliable elastic constants. Atoms of the site O2, counting that element's sites in the structure's order, move furthest, one of them roughly along [01−1], under the strain ε₁ = +0.3%, ε₂ = +0.8%, ε₆ = +0.9% (x along a and y in the plane of a and b).", "A linear fit to the stresses all the same gives, in GPa, C₁₁ = 122, C₁₂ = 296, C₁₃ = −7.8, C₃₃ = 55.8, C₄₄ = 38.9, C₁₄ = −70.3 (atoms relaxed under strains of about 1%, x along a and y in the plane of a and b). By those the crystal would be mechanically unstable, but such a fit can't show that it is. These numbers may be far off, and don't count as results.", "That fit includes the lower structure's stress, so its numbers aren't this crystal's."]}, "run_times": {"this_property": ["r²SCAN relaxation in a fixed cell for the elastic constants, 4 runs (12 atoms, 135 k-points): from 18 s (10 steps) to 28 s (9 steps) on 16 vCPUs (AMD EPYC), summing to 84 s."]}}